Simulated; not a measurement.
{"formula": "Zr2Pd9Bi", "space_group": "P4/mmm", "property": "optical response and colour of a metal", "method": {"name": "r²SCAN", "program": "dft", "known_error": "In our tests on 21 metals, its reflectance near 633 nm missed the measured one by 4 percentage points in the median, but by 19 to 28 in copper, TiN and AuAl₂, and in an earlier test by 38 in VN."}, "notes": ["The spectrum is that of independent particles, without local fields or spin–orbit coupling. The free electrons' damping isn't calculated, but taken as 0.1 eV. The transitions between bands are smeared by 0.1 eV, and their lifetimes, which would smooth peaks and dips, are left out.", "A reflectance is a flat surface's at normal incidence, and the colour is that of its mirror reflection in daylight. They and ε are means over polarisations. The film is free-standing and has that mean ε, and the sunlight is AM1.5G. The sphere is far smaller than the wavelength, and a value for a range is a mean over photon energy. The dip is the lowest clear local minimum from 390 to 750 nm, and its place is only rough.", "The lowest plasmon is taken as the first energy at which ε₁ rises through zero with an ε₂ under 2, or under 5 if that zero is sharp."], "values": {"unscreened_plasma_energy_of_free_electrons_eV": 2.5, "least_unscreened_plasma_energy_over_polarisations_eV": 1.49, "polarisation_of_plasmon_and_onset": "across c", "lowest_plasmon_eV": null, "interband_onset_eV": null, "reflectance_percent": {"450 nm": 63, "550 nm": 62, "633 nm": 55, "650 nm": 55}, "permittivity_at_633_nm": {"ε1": 13, "ε2": 28}, "dip_in_reflectance": {"wavelength_nm": 650, "reflectance_percent": 55}, "interband_ε2": {"0.5 eV": 31, "0.75 eV": 38, "1 eV": 27, "1.25 eV": 35, "1.5 eV": 34, "2 eV": 29, "3 eV": 16, "5 eV": 8.0}, "colour_CIELAB": {"L*": 82, "a*": -4, "b*": -2, "C*": 4}, "sunlight_absorbed_by_an_opaque_piece_percent": 42, "daylight_through_a_10_nm_film_percent": 11, "width_of_hyperbolic_range_eV": 0.0, "absorption_of_a_small_sphere_in_water_um2_per_um3": {"400 to 700 nm": 9.8, "700 to 1350 nm": 3.1}, "mean_interband_ε2_from_800_to_2500_nm": 33}, "structure": {"cell": {"a": 4.023, "c": 12.175}, "sites": [["Zr", "2g", 0, 0, 0.3362], ["Pd", "1c", 0.5, 0.5, 0], ["Pd", "2e", 0, 0.5, 0.5], ["Pd", "2h", 0.5, 0.5, 0.3377], ["Pd", "4i", 0, 0.5, 0.1777], ["Bi", "1a", 0, 0, 0]], "relaxed_in": "r²SCAN", "starting_structure": "a calculated one from the Alexandria database"}, "ground_state": {"method": "r²SCAN", "program": "dft", "energy_above_hull_meV_per_atom": 9, "magnetic_order": "none"}, "notes_on_the_results": {"notes": ["The free electrons' plasma energy is 2.50 eV (2.9 across c and 1.5 along c). The plasmon is given for light polarised across c, where the crystal conducts best. That polarisation's ε₁ first rises through zero at 0.39 eV, but with an ε₂ of 48 that is too damped to count as a plasmon. That polarisation has no plasmon up to 24 eV.", "Up to 8 eV, the mean ε₂ of the transitions between bands has local peaks of 40 at 0.7 eV, 35 at 1.3 eV and 39 at 2.2 eV. For light polarised across c, the ε₂ of the transitions between bands is already over 1 at 0.3 eV, the lowest energy that is looked at, so no onset is given.", "At 633 nm, depending on the polarisation, it reflects 56% across c and 53% along c, a contrast of 2 points by the unrounded values.", "The absorption of a small sphere of it in water has no strong, clear peak between 0.5 and 5 eV, but rises to 67 μm² per μm³ by 5 eV. The sphere's plasmon needs ε₁ near −3.5 and a small ε₂.", "From 0.3 eV, the lowest energy that is looked at, to 0.38 eV, ε₁ is negative for one polarisation and positive for another, and that is the widest of several such stretches. But to count as hyperbolic it has to be larger in size than ε₂ in both, and no such range is 0.05 eV wide. Within that stretch it comes nearest at 0.30 eV, where ε is −27 + 61i across c and 36 + 23i along c."]}, "run_times": {"this_property": ["r²SCAN single point with independent-particle optics (12 atoms, 324 k-points, 162-point k-mesh for the optics, 216 bands, k·p interpolation between the k-points): 2.5 min on 4 vCPUs (AMD EPYC)."]}}